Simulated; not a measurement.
{"formula": "C14H10BrN3", "space_group": "Cc", "property": "effective masses", "method": {"name": "r²SCAN+rVV10 without spin–orbit coupling or phonons, as the bare bands' conductivity masses, averaged over each edge's carriers at 300 K", "program": "The DFT code and BoltzTraP2 26.3.1"}, "notes": ["A carrier's mass is the harmonic mean over directions.", "The distance to the next band is the least at one k-point, among the states within 0.1 eV of the edge.", "Values are capped at 50 mₑ. A heavier mass is only rough, and the interpolation's noise can make it far too light.", "Coordinates of k are in the reciprocal axes of the conventional cell.", "The remaining notes are on the crystal's structure and ground state.", "In a crystal of molecules, the gap in r²SCAN+rVV10 was typically 35 to 45% narrower than by G₀W₀ in our tests."], "structure": {"cell": {"a": 4.089, "b": 20.8, "c": 14.17, "beta": 94.65}, "sites": [["C", "4a", 0, 0.0133, 0], ["C", "4a", 0.0024, 0.1431, 0.771], ["C", "4a", 0.0261, 0.2433, 0.4145], ["C", "4a", 0.1621, 0.0863, 0.1597], ["C", "4a", 0.1839, 0.2726, 0.765], ["C", "4a", 0.2019, 0.0144, 0.5737], ["C", "4a", 0.214, 0.1685, 0.8416], ["C", "4a", 0.2755, 0.0239, 0.1544], ["C", "4a", 0.3083, 0.2333, 0.8401], ["C", "4a", 0.3319, 0.079, 0.5681], ["C", "4a", 0.3757, 0.3175, 0.1963], ["C", "4a", 0.3843, 0.4243, 0.5045], ["C", "4a", 0.4676, 0.3872, 0.5843], ["C", "4a", 0.4715, 0.2526, 0.1938], ["H", "4a", 0.0524, 0.3113, 0.0752], ["H", "4a", 0.2259, 0.1143, 0.2231], ["H", "4a", 0.2544, 0.3228, 0.7633], ["H", "4a", 0.2329, 0.4048, 0.4452], ["H", "4a", 0.2438, 0.1095, 0.509], ["H", "4a", 0.3055, 0.1383, 0.9001], ["H", "4a", 0.3756, 0.2223, 0.1357], ["H", "4a", 0.3773, 0.3382, 0.5869], ["H", "4a", 0.4269, 0.0028, 0.2126], ["H", "4a", 0.4307, 0.4069, 0.2723], ["N", "4a", 0.0476, 0.4014, 0.133], ["N", "4a", 0.1583, 0.3411, 0.1264], ["N", "4a", 0.207, 0.2269, 0.4773], ["Br", "4a", 0.3731, 0.4659, 0.8875]], "relaxed_in": "r²SCAN+rVV10", "starting_structure": "a measured one from the Crystallography Open Database"}, "values": {"electron_mass_mₑ": 6.7, "electron_masses_by_direction_mₑ": {"at 2° from the normal to the bc plane": 3.6, "at 2° from c": 9.6, "along b": 16}, "electron_density_of_states_mass_mₑ": 6.7, "effective_density_of_conduction_states_at_300_K_per_cm3": 4.3e+20, "conduction_bottom_at": "near k = (0.08, 0.02, 0.33)", "distance_to_the_next_conduction_band_eV": 0.0, "hole_mass_mₑ": 4.9, "hole_masses_by_direction_mₑ": {"along a": 1.7, "normal to the ab plane": "over 50", "along b": "over 50"}, "hole_density_of_states_mass_mₑ": 7.1, "effective_density_of_valence_states_at_300_K_per_cm3": 4.8e+20, "valence_top_at": "near k = (0.5, 0, −0.33)", "distance_to_the_next_valence_band_eV": 0.0}, "ground_state": {"method": "r²SCAN+rVV10", "program": "dft", "energy_above_hull_meV_per_atom": 311, "magnetic_order": "none"}, "notes_on_the_results": {"notes": ["Holes, whose edge lies at a point near k = (0.5, 0, −0.33): 1.67 mₑ along a, 79 normal to the ab plane and 190 along b, with a harmonic mean of 4.88. Their density-of-states mass, with all bands and valleys, is 7.13 mₑ. At the edge's own wavevector, the next band lies 0.03 eV lower. Among the states within 0.1 eV of the edge, that vertical distance falls to zero."], "on_the_method": {"known_error": "We have no test on crystals of molecules or on bands as narrow as its electrons' and holes', whose masses depend strongly on the functional, and whose real carriers often hop as small polarons."}}, "run_times": {"this_property": ["r²SCAN+rVV10 single point with band energies, 6 runs (56 atoms, 20 k-points): from 16 s (bands at 2 k-points) to 4.2 min (bands at 320 k-points) on 16 vCPUs (Intel Xeon), summing to 13 min.", "BoltzTraP2, band interpolation and Boltzmann transport (56 atoms, 4 bands, 316 irreducible k-points): 3 s on 4 vCPUs (AMD EPYC).", "Together these used 3.5 vCPU-hours."]}}